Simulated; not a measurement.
{"formula": "ScWN3", "space_group": "R3c", "property": "point defect", "of": {"defect": "Eu on Sc's site"}, "method": {"name": "r²SCAN supercell at one k-point, searched from several starting structures in PBEsol, relaxed in VASP, given its energies by single points in our DFT code, corrected for its size, and set against HSE06's band edges", "program": "VASP 6.6.1 for the supercells' structures, with our DFT code for their energies, our DFT code for the band edges and the permittivity, and pydefect 0.10.1 for the correction", "known_error": "Levels of a 4f shell weren't checked against measurement, but in r²SCAN Eu's lay 1.1 and 2.9 eV nearer the valence band, in two crystals, than an empirical model of spectra puts them; formation energies were 0.5 eV off for Schottky and Frenkel pairs, nearly all in halides, and a like calculation of neutral oxygen vacancies was 0.8 eV off. All those tests but the oxygen vacancies' had VASP's energies for the supercells, and not our DFT code's. The cells weren't relaxed again in our DFT code, which would usually change the energies only slightly. A capture's relaxation and emission peak are more sensitive to that."}, "notes": ["Charges from +4 to −2 were calculated, in a supercell of 80 atoms whose images lie 10.6 Å apart. There, at one mean-value k-point, away from Γ, VASP relaxed 24 defect structures with PBEsol, and then, with r²SCAN, the best at each charge that the defect held. A relaxation stops, often at its first step in the second functional, once it is predicted to gain under 4 meV more in the first or 8 meV in the second, and that gain is counted. One that runs out of steps may have up to 50 meV left. The size correction (after Kumagai and Oba) uses a static permittivity of 23 to 90 by axis.", "Where Eu has a partly filled d or f shell, its levels are less sure, since r²SCAN misplaces such a shell. Spin–orbit coupling is left out, though it is strong in the f shell of Eu.", "The remaining notes are on the crystal's structure and ground state.", "The gap in r²SCAN is typically 20 to 30% too narrow, by our tests.", "With spin–orbit coupling a gap in r²SCAN is usually too narrow, so it needn't be nearer the real one than the gap without."], "caution": "Some of these results are doubtful; see the notes after them.", "values": {"host_band_gap_eV": 2.44, "stable_charges": null, "transition_levels": [{"charges": "+1/0", "above_valence_band_eV": null, "below_conduction_band_eV": null}, {"charges": "0/-1", "above_valence_band_eV": 1.78, "below_conduction_band_eV": 0.66}], "formation_energy_with_fermi_level_at_valence_band_top_eV": {"+2": null, "+1": null, "0": 0.7, "-1": 2.49}, "formation_energy_with_fermi_level_in_mid_gap_eV": 0.7, "growth_for_these_energies": {"chemical_potentials_from_elements_at_0_K_eV": {"Eu": -3.4, "Sc": -4.36}, "in_equilibrium_with": ["the phases into which the crystal would decompose, in its place", "solid ScN from the Materials Project", "solid W₂N₃ from the Materials Project", "solid Eu₃W₂N₆ from our own calculations"]}, "unpaired_electrons": {"+1": 5, "0": 6, "-1": 7}, "capture_of_a_carrier": {"charge_before": -1, "captures": "hole", "zero_phonon_line_eV": 1.78, "relaxation_energy_eV": 0.2, "mean_phonon_energy_meV": 69, "huang_rhys_factor": null, "classical_barrier_to_nonradiative_capture_eV": null, "emission_peak_if_radiative_eV": 1.58, "emission_width_at_300_K_eV": 0.3}}, "structure": {"cell": {"a": 5.318, "c": 14.16}, "sites": [["Sc", "6a", 0, 0, 0], ["W", "6a", 0, 0, 0.2207], ["N", "18b", 0.0545, 0.3402, 0.2782]], "relaxed_in": "r²SCAN", "starting_structure": "a calculated one from the Alexandria database"}, "ground_state": {"method": "r²SCAN", "program": "our DFT code", "energy_above_hull_meV_per_atom": 49, "magnetic_order": "none"}, "notes_on_the_results": {"notes": ["Aligned by the mean electrostatic potential, HSE06's valence-band top lies 0.42 eV below r²SCAN's, and its conduction-band bottom 0.27 eV above r²SCAN's, whose gap is 1.75 eV with the supercell's settings. These values leave out spin–orbit coupling, which narrows the ground state's gap by 0.11 eV. Unless it is said below, a deep level stays put while those edges move, so its depth changes by that edge's shift.", "The formation energies and levels are from single points in our DFT code with r²SCAN, at the same k-point, on the structures that VASP relaxed: the perfect cell's and the defect's at charges of +2, +1, 0 and −1. The elements' energies are our DFT code's too, as the chemical potentials are. The structures, the spins, the orbitals that decide which states count and the relaxation that follows a capture are VASP's. So are r²SCAN's own gap and band edges above. Any other structure's energy is VASP's, plus the two codes' difference at the nearest of those charges.", "It isn't clear whether one of its orbitals shifts with a band edge from r²SCAN to HSE06, which leaves its donor level (between 1.81 and 2.23 eV below the conduction-band bottom) unsettled.", "At a charge of 0, with six unpaired electrons and 95% of the atoms' spin on one Eu, it has 6 N at 2.29 to 2.52 Å, where Sc had 6 N at 2.19 to 2.27 Å, and lies 0.3 Å off the site. At a charge of −1, with seven unpaired electrons and 91% of the atoms' spin on one Eu, it has 6 N at 2.33 to 2.56 Å, where Sc had 6 N at 2.19 to 2.27 Å, and lies 0.3 Å off the site. At a charge of +1, with five unpaired electrons and 82% of the atoms' spin on one Eu, it has 6 N at 2.28 to 2.47 Å, where Sc had 6 N at 2.19 to 2.27 Å.", "By these energies the crystal can't form from N₂ at 1000 K and 1 bar (−1.03 eV for N), so, of the growths that its competing phases allow, the one that needs the least of that gas is taken, whether or not it is the best. These energies put the crystal 48 meV per atom above its competing phases of other formulas, so it is taken as level with them, which narrows the chemical potentials' range or fixes them.", "At a charge of −1 the defect can capture a hole from the valence-band top, which frees 1.78 eV. The atoms then move, and give 0.20 eV to phonons, so the emission peaks at 1.58 eV. Of that relaxation, 0.11 eV is the correction for the cell's size, mostly for the ions' polarisation beyond it. The motion and its forces are only those within the cell. By the forces that set off that motion, the phonons' mean energy is 69 meV. That makes the band 0.28 eV wide at half its height in the cold, and 0.30 eV at 300 K. The classical barrier to capture and the Huang–Rhys factor are too sensitive to the small forces that were left on the initial structure to be given. Any error in HSE06's gap passes into these energies. Stiff modes rule the phonons' mean energy, so a Huang–Rhys factor made from it would be a lower bound. This isn't the light of a transition within Eu's own d or f shells, which wasn't calculated. In our tests in GaN, this method's emission peaks were 0.15 to 0.9 eV too low.", "These numbers aren't settled, and are only for information. With the Fermi level at the valence-band top, the formation energy came out at 0.07 eV at a charge of +1. Counted from the valence-band top, the runs put the level (+1/0) at 0.63 eV.", "At a charge of +2, where it isn't stable, the last carriers may be the band's own, which only so small a cell holds near the defect. Each charge's spin was set by Hund's rule. An electron that might trap itself beside it wasn't sought. Only the nearest neighbours are listed, so longer bonds may be left out. HSE06 often makes so wide a gap too narrow, by a few tenths of an eV or, in the widest, by over 2 eV, so levels may lie further from one edge or both than is given, and one just inside the true gap may be missed. The edges' error also passes into the formation energies of charged states, and of those with a shallow or localised carrier.", "With two or more holes, this defect may have a lower structure than the search found, since the atoms around it can then bond or move in more ways than were tried. So the values that this is likeliest to change aren't given, and the others are for the structures that were found."]}, "run_times": {"this_property": ["Our DFT code, r²SCAN single point (10 atoms, 108 k-points): 9 s on 4 vCPUs (AMD EPYC).", "Our DFT code, HSE06 single point with band energies (10 atoms, 108 k-points, bands at 4 k-points): 41 s on 16 vCPUs (AMD EPYC).", "Our DFT code, r²SCAN single point with band energies (10 atoms, 196 k-points, bands at 4 k-points): 10 s on 4 vCPUs (AMD EPYC).", "Our DFT code, r²SCAN DFPT Γ-point phonons, permittivity and Born charges with their ground state (10 atoms, 5×5×5 k-mesh, further k-points of its own for the field's response): 23 s on 16 vCPUs (AMD EPYC).", "pydefect, finite-size charge corrections, 27 runs: 2 to 3 s each on 4 vCPUs, summing to 60 s.", "Our DFT code, r²SCAN single point, 5 runs (80 atoms, 1 k-point): from 29 s to 3.1 min (spin-polarised) on 4 vCPUs (Intel Xeon), summing to 11 min.", "Its runs, timed or not, include those on the perfect crystal, and any on an element, but not those behind its hull of competing phases."]}}